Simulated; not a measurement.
{"formula": "Ti2TlC", "space_group": "P6_3/mmc", "property": "surface energy and work function", "of": {"face": "(1 0 -1 1)", "terminations": ["Ti, with C at 1.11 Å beneath it as cut", "Tl, with Ti at 0.43 Å and C at 1.12 Å beneath it as cut"]}, "method": {"name": "r²SCAN on a slab", "program": "dft", "known_error": "In our r²SCAN tests, work functions were 0.2 eV too low on average and up to 0.7 (37 faces of 16 crystals), and five elements' mean surface energies within 21% of measurement; compounds' are untested."}, "notes": ["The surface stress is rough: in our test on one face of a metal, it went from 0.8 to 1.9 N/m with the mesh and the thickness.", "The cut isn't flat, but goes round some atoms.", "The cut breaks 26.4 Ti–Ti (2.85 to 3.16 Å), 11.0 Ti–Tl (3.04 Å), 8.8 Ti–C (2.13 Å) and 8.8 Tl–Tl (3.16 Å) bonds per nm², for the two new faces together.", "The slab's two sides differ, so its energy and stress are their means, and any pair of numbers is in the order of the terminations.", "The slab is bare and stoichiometric. A learned potential (PET-OMat) chose its cut and starting positions, from which r²SCAN relaxed it, with its middle held. A reconstruction may have been missed, and no other thickness was tried.", "The values leave out spin–orbit coupling."], "structure": {"cell": {"a": 3.161, "c": 14.119}, "sites": [["Ti", "4f", "1/3", "2/3", 0.5777], ["Tl", "2c", "1/3", "2/3", 0.25], ["C", "2a", 0, 0, 0]], "relaxed_in": "r²SCAN", "starting_structure": "a calculated one from the Materials Project", "slab": {"atoms": 32, "thickness_A": 10.7, "surface_cell": {"a": 3.16, "b": 14.47, "gamma": 83.7}}}, "values": {"mean_surface_energy_J_per_m2": 1.89, "work_function_eV": [3.29, 3.99], "mean_tensile_surface_stress_averaged_over_directions_N_per_m": 2.0, "outer_atoms_move_out_from_slab_middle_A": [{"Ti": -0.33}, {"Tl": 0.14}]}, "ground_state": {"method": "r²SCAN", "program": "dft", "energy_above_hull_meV_per_atom": 0, "magnetic_order": "none"}, "run_times": {"this_property": ["The learned potential PET-OMat, first guess at the structure, which DFT may not use (8 atoms): 7 s on 4 vCPUs (AMD EPYC).", "The learned potential PET-OMat, screening and relaxations of candidate slabs, 3 runs (at most 112 atoms): from 45 s (1 face) to 4.5 min (13 faces) on 16 vCPUs, summing to 6.2 min.", "r²SCAN relaxation in a fixed cell, 2 runs (cell with vacuum): 25 s (8 atoms, 144 k-points, 4 steps) and 67 s (16 atoms, 84 k-points, 6 steps) on 4 vCPUs.", "r²SCAN single point, 6 runs: from 19 s (8 atoms, 1,620 k-points) to 2.5 min (8 atoms, 1,800 k-points) on 4 vCPUs, summing to 6.8 min.", "r²SCAN relaxation in a fixed cell, 2 runs (32 atoms, 36 k-points, cell with vacuum): 45 s (5 steps) and 1.8 min (6 steps) on 16 vCPUs.", "r²SCAN single point, 2 runs (32 atoms, 72 k-points, cell with vacuum): 49 to 77 s each on 16 vCPUs (AMD EPYC).", "Together these used 3.4 vCPU-hours.", "These runs were for 4 cuts of its faces together."]}}